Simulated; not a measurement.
{"formula": "Y2PI2", "space_group": "P-3m1", "property": "Bader charges", "method": {"name": "r²SCAN+rVV10, with Bader's analysis of the density", "program": "our DFT code", "known_error": "In our tests on over 100 crystals, our DFT code's and VASP's mean charges of an element differed by 0.01 e in the median, and by about 0.3 e at most, in perchlorates, where our DFT code's match a calculation with all the electrons."}, "notes": ["A Bader charge is not an oxidation state: in a salt it's usually smaller, and in an alloy it also counts how the atoms share the space.", "Our own script averages the atoms' charges, and gives any maximum of the density on a bond between two like atoms of a non-metal or metalloid to those atoms.", "Electrons between the atoms, as in an electride, count as an atom's unless the density has a maximum there.", "The values leave out spin–orbit coupling."], "structure": {"cell": {"a": 4.089, "c": 10.541}, "sites": [["Y", "2d", "1/3", "2/3", 0.1409], ["P", "1a", 0, 0, 0], ["I", "2d", "1/3", "2/3", 0.6654]], "relaxed_in": "r²SCAN+rVV10", "starting_structure": "a calculated one from the Alexandria database"}, "values": {"mean_charges_e": {"Y": 1.78, "P": -2.11, "I": -0.72}, "mean_basin_volumes_Å3": {"Y": 15.9, "P": 31.6, "I": 44.6}}, "ground_state": {"method": "r²SCAN+rVV10", "program": "our DFT code", "energy_above_hull_meV_per_atom": 0, "magnetic_order": "none"}, "run_times": {"this_property": ["Our DFT code, r²SCAN+rVV10 single point with Bader charges (5 atoms, 576 k-points): 21 s on 4 vCPUs (Intel Xeon)."]}}